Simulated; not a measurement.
{"formula": "BiThNSe2", "space_group": "P4/nmm", "property": "orbital make-up of the electronic states", "method": {"name": "r²SCAN+rVV10, with Löwdin's projections of the states", "program": "our DFT code", "known_error": "In our tests on 61 crystals, our DFT code and VASP agreed within 0.05 eV on a centre and 1 point on a share nine times in ten, but another choice of orbitals often changes a share by 10 to 60% of itself, and typically moves a centre by 0.1 eV, or by 0.3 for an early metal's d and 0.7 for a metal's p."}, "notes": ["Our DFT code projects the states on free atoms' orbitals, made orthogonal by Löwdin's method, and our own script averages over energy, so counts and shares are approximate.", "A shell's centre is the mean energy of the middle 80% of its filled states, over all its element's atoms, and its marks are the means around their 10% and 90% points. Its count includes its share of the bonds, so a formally empty shell has one too.", "What a shell has below the lowest energy that is counted, as in the 2s bands of N, O and F, is left out, so its count can be short.", "Energies are from the valence-band top, and states are counted down to −12 eV, or −17 for Bi 6s. A shell may have gaps between its marks, so its centre is a mean and needn't be a level. Weight in a distant band can pull a mark far out, and the centre too.", "The shares of the highest filled and the lowest empty state are means over any states that are degenerate with them. Those within 0.3 eV can differ, since a flatter band nearby can outweigh that state.", "In reality the 5f states of Th are much changed by spin–orbit coupling and by correlation, which are left out, so their figures are only a rough guide.", "The rest of the states lies in shells that aren't named, such as most elements' outer s, or in no orbital, as between the atoms. Most metals' empty p shells aren't projected on, so their neighbours' counts and shares take in part of that weight.", "The d shell of Th is wide enough to take in part of the neighbours' states, so its weight in the filled states can be too high.", "The f shell of Th is empty in the free atom, so its count is mixed in from other states, and its weight in the filled states depends much on the projection.", "The remaining notes are on the crystal's structure and ground state.", "Without spin–orbit coupling, the gap in r²SCAN+rVV10 of a compound of Pb, Bi or Po can be far wider than the real one, as it is in PbTe and Bi₂Te₃.", "With spin–orbit coupling a gap in r²SCAN+rVV10 is usually too narrow, so it needn't be nearer the real one than the gap without."], "values": {"filled_shells": {"Bi 6s": {"electrons_per_atom": 1.9, "centre_eV": -10.83, "lower_mark_eV": -14.0, "upper_mark_eV": -4.6}, "Bi 6p": {"electrons_per_atom": 2.0, "centre_eV": -3.62, "lower_mark_eV": -5.1, "upper_mark_eV": -1.6}, "Th 6d": {"electrons_per_atom": 1.9, "centre_eV": -2.75, "lower_mark_eV": -8.5, "upper_mark_eV": -1.3}, "Th 5f": {"electrons_per_atom": 0.7, "centre_eV": -1.34, "lower_mark_eV": -4.8, "upper_mark_eV": -0.3}, "N 2p": {"electrons_per_atom": 3.8, "centre_eV": -1.66, "lower_mark_eV": -3.1, "upper_mark_eV": -0.4}, "Se 4p": {"electrons_per_atom": 4.6, "centre_eV": -2.39, "lower_mark_eV": -4.5, "upper_mark_eV": -1.0}}, "shares_within_0.3_eV_of_the_valence_band_top_percent": {"N 2p": 54, "Se 4p": 25, "Th 5f": 14, "Th 6d": 3, "Bi 6p": 1, "the rest": 4}, "shares_within_0.3_eV_of_the_conduction_band_bottom_percent": {"Bi 6p": 63, "Se 4p": 16, "N 2p": 2, "Th 5f": 2, "Bi 6s": 1, "Th 6d": 1, "the rest": 15}, "shares_of_the_highest_filled_state_percent": {"Se 4p": 46, "N 2p": 40, "Th 5f": 9, "Th 6d": 1, "the rest": 3}, "shares_of_the_lowest_empty_state_percent": {"Bi 6p": 62, "Se 4p": 12, "N 2p": 3, "Th 5f": 2, "Th 6d": 1, "the rest": 20}}, "structure": {"origin_choice": 2, "cell": {"a": 4.099, "c": 14.743}, "sites": [["Bi", "2c", 0.25, 0.25, 0.367], ["Th", "2c", 0.25, 0.25, 0.9218], ["N", "2a", 0.75, 0.25, 0], ["Se", "2c", 0.25, 0.25, 0.1879], ["Se", "2c", 0.25, 0.25, 0.6012]], "relaxed_in": "r²SCAN+rVV10", "starting_structure": "a calculated one from the Alexandria database"}, "ground_state": {"method": "r²SCAN+rVV10", "program": "our DFT code", "energy_above_hull_meV_per_atom": 13, "magnetic_order": "none"}, "notes_on_the_results": {"notes": ["These states are calculated without spin–orbit coupling, which would split Bi 6p, Se 4p, Th 5f and Th 6d, and could mix or swap the make-up of the band edges.", "The remaining notes are on the crystal's structure and ground state.", "Spin–orbit coupling takes the ground state's density of states at the Fermi level from 0.00 to 0.03 per eV per atom."]}, "run_times": {"this_property": ["Our DFT code, r²SCAN+rVV10 single point with density of states (10 atoms, 147 k-points, 784-point k-mesh for the density of states): 29 s on 16 vCPUs (Intel Xeon)."]}}